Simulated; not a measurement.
{"material": "amorphous SiO₂/largely crystalline HfO₂ with an oxide layer of 75% Ti and 25% Pm", "family": "dipole layers between amorphous silica and largely crystalline hafnia", "design": {"dopant": "Ti", "codopant": "Pm", "share": 25}, "added_cations_1e14_per_cm2": {"Pm": 1.81, "Ti": 5.44}, "method": "Learned potentials made this structure. NEP89 quenched the two films, and PET-MAD relaxed them, and then, with every mass set to 25 u, melted the middle of the stack at 5000 K, held it at 3200 K for 4.5 ps, cooled it to 1400 K in 9 ps and then to 100 K, and relaxed it. r²SCAN in our DFT code at 500 eV (PAW, Γ point, dipole correction) then relaxed it for up to 12 steps, towards 0.12 eV/Å. Atoms tagged 0 stayed where the potentials put them, and those tagged 2 moved as one body. The undoped stacks' and crystalline oxides' values were calculated beforehand in our DFT code, with the same PAW files. A threshold shift is the vacuum step of a blank, which is the same stack with a layer of HfO₂, less this stack's. The learned potential is poor for open 4f shells, so it melted La in place of Pm, and only the DFT relaxation tells the two apart. There Pm is trivalent, with its 4f electrons held in the core, so their levels are left out of the gap.", "check_against_measurements": {"summary": "This method missed its check against measured shifts twice. At first, against the stack with no layer, only three of La, Al, Y, Mg and Sc had the right sign, where four were asked. The blank was brought in after that, and Ti, Ta, Sr and three lanthanides were tried, the last with Y standing in for them in the melt. Differences between layers were then 0.32 V off (root mean square), where 0.25 was allowed and predicting no change gives 0.44. Against the blank, ten of the 11 shifts were too negative, and two of the three measured as positive weren't reproduced. The most negative shift was about twice the largest reported for it, and for the four new elements with negative measured shifts, differences were no better than predicting none. So the check supports a large change's direction, and not its size. Most measured doses are unknown, and two values are inferred from abstracts. The other elements, and the gap, thickness and energy, are unchecked.", "properties": {"threshold shift": {"bar": "missed, with differences between layers 0.32 V off, where 0.25 was allowed and predicting no change gives 0.44, and two of three measured positive shifts not reproduced", "least_change_taken_as_resolved": "0.75 V"}}}, "limits": "There is no silicon channel, gate metal or fixed charge, and the layer was put at the interface by hand. The potentials have no explicit long-range electrostatics. PET-MAD's energies favour large dipoles more than r²SCAN's do, so it probably exaggerates differences between layers. The slab's free faces can set its gap. The melt's height is fixed by an assumed volume for each oxide, which the added thickness mostly repeats.", "caution": "Some of these results are doubtful; see the notes after them.", "zero_of_the_shifts": "The blank only adds HfO₂ to HfO₂, which should shift nothing, yet its vacuum step lies 0.26 ± 0.05 V from that of the stack with no layer, for an unknown cause. So the zero of these shifts is unsure by about that much, and those from the blank were mostly more negative than the measured ones. This layer's mean shift is negative from the blank and positive from the stack with no layer, so the calculation doesn't show which way it moves a threshold.", "cells": 127, "threshold_shift_V": {"mean": -0.133, "standard_error": 0.073}, "added_thickness_angstrom": {"mean": 2.493, "standard_error": 0.021}, "slab_gap_r2SCAN_plus_HSE06_opening_eV": {"mean": 4.306, "standard_error": 0.04}, "energy_per_cation_from_crystalline_oxide_eV": {"mean": -0.045, "standard_error": 0.029}, "single_cells_shifts_V": [0.22, 0.49, -0.18, 0.73, 0.8, 2.06, 0.31, -0.77, -0.26, -0.04, -0.86, -0.02, -0.19, -0.15, 0.29, -0.63, -1.06, 0.1, -0.38, 0.59, -1.36, 0.66, -0.44, -0.49, 0.09, 1.4, -0.94, -1.14, -0.55, 0.61, -0.41, -0.99, -0.06, 0.49, 1.05, -1.04, 0.31, 0.57, 0.14, 0.38, 0.44, 0.09, -0.61, 0.06, -0.35, -0.12, 0.32, -0.66, 0.45, 0.26, 0.28, 0.32, -0.7, -0.8, 0.06, 1.14, 0.42, -1.08, 0.01, 0.93, -0.86, 0.12, -0.49, -1.5, -0.07, -1.13, -1.89, -0.45, -0.44, -0.04, -1.29, 1.27, 0.59, -1.25, -0.53, -1.89, -0.3, -0.85, 1.19, -1.18, -0.96, 3.13, 0.78, -0.76, 0.63, -1.6, -1.33, 0.85, -0.01, -0.17, -0.07, -0.93, 1.03, 0.3, -0.05, -0.63, -0.87, 0.1, -0.82, -1.44, -0.35, -0.35, 1.6, 0.67, -0.48, 0.39, -0.2, 0.79, -1.31, -0.29, 0.83, -1.16, 0.12, -0.36, 0.23, -0.59, -0.79, -1.78, -0.34, -0.66, 0.12, 1.36, 0.14, -0.75, 0.57, -0.03, -0.24], "report": "Means over 127 cells, each ± its standard error. Learned potentials melted, quenched and relaxed them, and r²SCAN relaxed their middles further.\nLeft out: 1 because the gap was under 0.2 eV.\nThreshold shift from the blank: −0.13 ± 0.07 V. Single cells scatter by 0.82 V, with quartiles of −0.73, −0.12 and +0.35 V.\nThat is a dipole of −0.05 ± 0.03 D for each added cation, counted positive where the hafnia's side is positive.\nFrom the stack with no layer, the shift would be +0.13 ± 0.07 V. The check against measurements didn't settle which zero is better. The two zeros give opposite signs here.\nFormal ionic charges on the same atoms, with no electronic screening, would give −0.55 ± 0.35 V from the blank.\nIn 4 of the cells, HSE06 at fixed atoms moves the shift by +0.01 ± 0.02 V. That isn't included.\nNo measured shift was compared for Pm.\nMeasured with Ti alone, in other stacks: about +0.25 V for 1 nm of its oxide (Maeng et al., Applied Physics Letters 96, 082905, 2010).\nPm: effective coordination number 5.3, with Pm–O bonds of 2.37 Å. Of its oxygens, 36% also bind Si and 54% Hf. Its depths have a standard deviation of 1.7 Å.\nTi: effective coordination number 4.4, with Ti–O bonds of 1.87 Å. Of its oxygens, 32% also bind Si and 55% Hf. Its depths have a standard deviation of 1.8 Å.\nAgainst the stack with no layer, Si–O–Si bridges change by −1.6 ± 0.2 a cell, and oxygens on just one Si by +3.5 ± 0.4. Against the blank, whose HfO₂ itself opens about two bridges, they change by +0.4 ± 0.2 and −0.6 ± 0.4.\nThickness added to the stack with no layer: +2.49 ± 0.02 Å. The melt was held 2.49 Å taller, by an assumed 34.3 Å³ for each added cation with its oxygen, so this thickness mostly repeats an input.\nGap of the whole slab: 4.31 ± 0.04 eV, against 5.09 in the blank. It is r²SCAN's mean of 3.02 eV, plus the 1.29 eV that HSE06 adds in 4 of the cells.\nIn r²SCAN the highest filled state lies 95% on O, with 31% in the two unmelted outer layers. In r²SCAN the lowest empty state lies 75% on Ti, 21% on O, with 1% in the two unmelted outer layers. A state's shares are as our DFT code divides it among the atoms, and another division would give other shares.\nEnergy to take in a cation from Pm₂O₃ (space group 206, relaxed in r²SCAN in VASP) and TiO₂ (space group 136, relaxed in r²SCAN in VASP): −0.04 ± 0.03 eV. It includes what the fast quench leaves in the glass.\nThe learned potential is poor for open 4f shells, so it melted La in place of Pm, and only the DFT relaxation tells the two apart. There Pm is trivalent, with its 4f electrons held in the core, so their levels are left out of the gap.\nr²SCAN's root mean square force on the melted atoms was 0.25 eV/Å before it relaxed them. The largest force left in a cell has a median of 0.10 eV/Å, and is at most 0.96.", "notes_on_the_results": {"known_limit": "Where our DFT code holds a lanthanide's 4f shell in the core, it uses pslibrary's PAW files with an added f projector. That projector was set by agreement with VASP, so a repeat in VASP isn't wholly independent. "}, "run_times": ["melt and quench of 2 cells with the learned potential PET-MAD, 64 runs (167 atoms): 2,032 to 8,424 s each on 4 vCPUs (AMD EPYC, Intel Xeon).", "r²SCAN relaxation in our DFT code, 128 runs (167 atoms): 123 to 1,285 s each on 16 vCPUs (AMD EPYC, Intel Xeon).", "HSE06 single point in our DFT code, 4 runs (167 atoms): 502 to 1,219 s each on 16 vCPUs (AMD EPYC, Intel Xeon)."]}